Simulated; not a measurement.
{"formula": "KZnPuSe3", "space_group": "Cmcm", "property": "band gap", "method": {"name": "HSE06, without phonons or spin–orbit coupling", "program": "dft", "known_error": "We have no test on such magnets, and in our tests on four magnetic dioxides of actinides HSE06 missed the measured gap by 0.3 eV on average."}, "notes": ["The least direct gap is taken within one spin.", "Spin–orbit coupling, which is left out, splits a partly filled f shell, and may change this gap markedly.", "Coordinates of k are in the reciprocal axes of the conventional cell.", "The remaining notes are on the crystal's structure and ground state.", "A partly filled 5f shell has several states in r²SCAN, and a calculation can end in one that is up to 0.1 eV per atom above the lowest, with another gap and another ranking of the magnetic orders.", "r²SCAN puts the filled 5f levels of plutonium too high and the empty ones too low, so the real gap may be much wider than r²SCAN's.", "r²SCAN+rVV10 can choose the wrong magnetic order, or give one to a crystal that really has none."], "caution": "The crystal's structure or ground state is in some doubt; see the notes after the results.", "structure": {"cell": {"a": 4.173, "b": 14.28, "c": 11.182}, "sites": [["K", "4c", 0, 0.2541, 0.25], ["Zn", "4c", 0, 0.5387, 0.25], ["Pu", "4a", 0, 0, 0], ["Se", "4c", 0, 0.9343, 0.25], ["Se", "8f", 0, 0.3684, 0.569]], "relaxed_in": "r²SCAN+rVV10", "starting_structure": "a calculated one from the Alexandria database"}, "values": {"band_gap_eV": 2.04, "gap_type": "indirect", "valence_top_at": "Γ", "conduction_bottom_at": "zone-boundary point k = (0.5, 0.5, 0)", "least_direct_gap_eV": 2.23, "least_direct_gap_at": "zone-boundary point k = (0, 1, 0)", "band_gap_with_spin_orbit_eV": null}, "ground_state": {"method": "r²SCAN+rVV10", "program": "dft", "energy_above_hull_meV_per_atom": 18, "band_gap_eV": 0.55, "band_gap_with_spin_orbit_eV": 0.5, "magnetic_order": "ferromagnetic", "kind_of_order_is_decided_in_this_method": false}, "notes_on_the_results": {"notes": ["Both edges belong to the majority spin.", "HSE06 with spin–orbit coupling isn't set up here for magnets. The change that the coupling makes in r²SCAN+rVV10 would leave a gap of 1.98 eV, but what it does to this partly filled shell there needn't hold in HSE06.", "The remaining notes are on the crystal's structure and ground state.", "The ground state's moments on plutonium are the spins alone, without the orbital moments that spin–orbit coupling brings. The real moments on plutonium, and their order, may be quite different, or they may vanish.", "The magnetic order is undecided, since the lowest states are too close to rank with confidence."]}, "run_times": {"this_property": ["HSE06 single point with band energies, 2 runs (12 atoms, 24 k-points, bands at 5 k-points, spin-polarised): 11 min each on 16 vCPUs (Intel Xeon).", "PBEsol+U single point, 2 runs (12 atoms, 10 k-points, spin-polarised): 19 to 26 s each on 4 vCPUs (Intel Xeon).", "PBEsol+U search for the lowest filling of the orbitals (12 atoms, 10 k-points, spin-polarised, light settings): 2.0 min on 4 vCPUs (Intel Xeon).", "Together these used 6.2 vCPU-hours."]}}